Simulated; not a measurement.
{"formula": "RbK3Cd2H8", "space_group": "P-3m1", "property": "electric field gradients and quadrupole couplings", "method": {"name": "r²SCAN", "program": "dft", "known_error": "In our tests on 74 crystals, 83 quadrupole couplings of various elements lay typically 10% from the measured ones, and within 25% four times in five, though small ones can be far off."}, "notes": ["The gradients are for atoms at rest. Vzz is the tensor's principal value of largest size. A coupling is the size of eQVzz/h, for the isotope's tabulated quadrupole moment Q (Stone, IAEA, INDC(NDS)-0833, 2021). A site's number counts its element's sites in the structure's order.", "Our tests had no ²H.", "The remaining notes are on the crystal's structure and ground state.", "The gap in r²SCAN is typically 20 to 30% too narrow, by our tests."], "structure": {"cell": {"a": 6.066, "c": 9.179}, "sites": [["Rb", "1a", 0, 0, 0], ["K", "1b", 0, 0, 0.5], ["K", "2d", "1/3", "2/3", 0.2445], ["Cd", "2d", "1/3", "2/3", 0.7079], ["H", "2d", "1/3", "2/3", 0.513], ["H", "6i", 0.1696, 0.8304, 0.7724]], "relaxed_in": "r²SCAN", "starting_structure": "a calculated one from the Alexandria database"}, "values": {"sites": {"Rb": {"Vzz_1e21_V_per_m2": -7.56, "asymmetry": 0.0, "isotope": "87Rb", "quadrupole_coupling_size_MHz": 24.4, "highest_NQR_line_MHz": 12.2}, "K1": {"Vzz_1e21_V_per_m2": -0.9, "asymmetry": 0.0, "Vzz_axis": "along c", "isotope": "39K", "quadrupole_coupling_size_MHz": 1.31, "highest_NQR_line_MHz": 0.653}, "K2": {"Vzz_1e21_V_per_m2": 0.95, "asymmetry": 0.0, "Vzz_axis": "along c (towards a neighbouring H)", "isotope": "39K", "quadrupole_coupling_size_MHz": 1.38, "highest_NQR_line_MHz": 0.691}, "Cd": {"Vzz_1e21_V_per_m2": -1.9, "asymmetry": 0.0}, "H1": {"Vzz_1e21_V_per_m2": 0.8, "asymmetry": 0.0, "isotope": "2H", "quadrupole_coupling_size_MHz": 0.055, "highest_NQR_line_MHz": 0.041}, "H2": {"Vzz_1e21_V_per_m2": 0.6, "asymmetry": 0.03, "isotope": "2H", "quadrupole_coupling_size_MHz": 0.042, "highest_NQR_line_MHz": 0.032}}}, "ground_state": {"method": "r²SCAN", "program": "dft", "energy_above_hull_meV_per_atom": 53, "magnetic_order": "none"}, "run_times": {"this_property": ["r²SCAN single point with electric field gradients (14 atoms, 144 k-points): 15 s on 4 vCPUs (Intel Xeon)."]}}